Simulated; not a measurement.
{"formula": "BaZn3(CO3)4", "space_group": "R32", "property": "lattice thermal conductivity", "of": {"temperature_K": 300}, "method": {"name": "harmonic phonons by finite displacements in r²SCAN", "program": "Our DFT code for the forces and phonopy 4.13 for the interpolation, with our own scripts for the force constants and sums", "known_error": "In our tests of r²SCAN, 11 of 136 crystals with a measured structure had an imaginary mode, and in 7 crystals whose lowest mode was at 20i to 73i cm⁻¹, VASP's lay within 9 cm⁻¹ of it."}, "notes": ["The remaining notes are on the crystal's structure and ground state.", "The gap in r²SCAN is typically 20 to 30% too narrow, by our tests."], "structure": {"cell": {"a": 9.662, "c": 8.147}, "sites": [["Ba", "3a", 0, 0, 0], ["Zn", "9d", 0.5454, 0, 0], ["C", "3b", 0, 0, 0.5], ["C", "9e", 0.4519, 0, 0.5], ["O", "9e", 0.5874, 0, 0.5], ["O", "9e", 0.8661, 0, 0.5], ["O", "18f", 0.0093, 0.2131, 0.1995]], "relaxed_in": "r²SCAN", "starting_structure": "a calculated one from the Alexandria database"}, "values": {"conductivity_W_per_m_K": null}, "ground_state": {"method": "r²SCAN", "program": "our DFT code", "energy_above_hull_meV_per_atom": 55, "magnetic_order": "none"}, "notes_on_the_results": {"notes": ["No conductivity was calculated, since the Boltzmann equation needs every phonon to be real.", "There are imaginary modes at 1 of the 4 wavevectors that were calculated. The lowest calculated mode is 34i cm⁻¹ at Γ. It has 41% of its kinetic energy on Ba, 41% on O and 14% on Zn. So the crystal would distort at 0 K, unless zero-point motion prevents it. Heat can make such a structure stable, which harmonic phonons can't show."]}, "run_times": {"this_property": ["Our DFT code, r²SCAN single point, 27 runs (20 atoms, 4×4×4 k-mesh): 14 to 28 s each on 4 vCPUs, summing to 8.7 min.", "Our DFT code, r²SCAN single point, 75 runs (40 atoms, 32 k-points): 8 to 23 s each on 16 vCPUs, summing to 18 min.", "Our DFT code, r²SCAN DFPT permittivity and Born charges with their ground state (20 atoms, 54 k-points, further k-points of its own for the field's response): 15 s on 16 vCPUs (AMD EPYC).", "phonopy, phonon spectrum and thermal properties from given force constants (20 atoms): 7 s on 4 vCPUs (Intel Xeon).", "phonopy, phonon density of states from given force constants (20 atoms): 2 s on 4 vCPUs (Intel Xeon).", "Together these used 5.4 vCPU-hours."]}}